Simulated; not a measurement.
{"series": "Ions by the loss of F from SiFₙI, in the gas", "what_changes": "the number of F ligands, n", "about": "These values are gathered from the members' own records, and the series may have further members that aren't given here. A pair of members is compared in the methods that have both. The methods disagree on it if two put it in opposite orders, each by more than any stated margin, and it's otherwise too close to tell if one is within that margin. Signs are counted likewise. A percentage is null where the mean size is within the margin. Agreement between methods doesn't show that they're right.", "quantities": [{"quantity": "the threshold at 0 K of dissociative attachment, with the electron on what is lost, in eV", "methods_and_checks": ["A threshold is the least energy that an electron has to bring for the parts at rest, with no barrier or resonance calculated, and a negative one means that the step gives out energy. Single points in PySCF, in a triple-zeta basis with diffuse functions (quadruple zeta for CCSD(T)), on ωB97X-D3(BJ) structures, with a shared spin–orbit shift and, unless the value is vertical, zero-point energy. A member may never have been made. Each ion has the lowest form that any start reached. Other isomers weren't searched for, and may lie lower. Thresholds of attachment aren't checked against measurements."], "members": [{"member": "e⁻ + SiFI → SiI + F⁻", "ωB97M-V": 2.88, "PBE0-D3(BJ)": 2.71, "r²SCAN-D4": 2.76, "B2GP-PLYP-D3(BJ)": 2.72, "CCSD(T)": 2.77}, {"member": "e⁻ + SiF2I → SiFI + F⁻", "ωB97M-V": 1.17, "PBE0-D3(BJ)": 1.44, "r²SCAN-D4": 1.62, "B2GP-PLYP-D3(BJ)": 1.32, "CCSD(T)": 1.32}, {"member": "e⁻ + SiF3I → SiF2I + F⁻", "ωB97M-V": 3.4, "PBE0-D3(BJ)": 3.24, "r²SCAN-D4": 3.27, "B2GP-PLYP-D3(BJ)": 3.3, "CCSD(T)": 3.45}], "agreement": {"margin": 0.05, "all methods": {"on_each_member's_sign": {"agree": 3, "disagree": 0}, "on_each_pair's_order": {"agree": 3, "disagree": 0}}, "PBE0-D3(BJ) against ωB97M-V": {"on_each_member's_sign": {"agree": 3, "disagree": 0}, "on_each_pair's_order": {"agree": 3, "disagree": 0}, "mean_difference": -0.02, "mean_absolute_difference_as_percent_of_the_mean_size": 8.1, "mean_absolute_difference_in_changes_between_members_as_percent_of_their_mean_size": 19.7}, "r²SCAN-D4 against ωB97M-V": {"on_each_member's_sign": {"agree": 3, "disagree": 0}, "on_each_pair's_order": {"agree": 3, "disagree": 0}, "mean_difference": 0.0667, "mean_absolute_difference_as_percent_of_the_mean_size": 9.4, "mean_absolute_difference_in_changes_between_members_as_percent_of_their_mean_size": 26.0}, "B2GP-PLYP-D3(BJ) against ωB97M-V": {"on_each_member's_sign": {"agree": 3, "disagree": 0}, "on_each_pair's_order": {"agree": 3, "disagree": 0}, "mean_difference": -0.0367, "mean_absolute_difference_as_percent_of_the_mean_size": 5.5, "mean_absolute_difference_in_changes_between_members_as_percent_of_their_mean_size": 13.9}, "CCSD(T) against ωB97M-V": {"on_each_member's_sign": {"agree": 3, "disagree": 0}, "on_each_pair's_order": {"agree": 3, "disagree": 0}, "mean_difference": 0.03, "mean_absolute_difference_as_percent_of_the_mean_size": 4.2, "mean_absolute_difference_in_changes_between_members_as_percent_of_their_mean_size": 11.7}}}, {"quantity": "the threshold at 0 K of dissociative ionisation, in eV", "methods_and_checks": ["A threshold is the least energy that an electron has to bring for the parts at rest, with no barrier or resonance calculated, and a negative one means that the step gives out energy. Single points in PySCF, in a triple-zeta basis with diffuse functions (quadruple zeta for CCSD(T)), on ωB97X-D3(BJ) structures, with a shared spin–orbit shift and, unless the value is vertical, zero-point energy. A member may never have been made. Each ion has the lowest form that any start reached. Other isomers weren't searched for, and may lie lower. The check that follows covers only the members that are marked as within it. On 16 measured thresholds of dissociative ionisation (of halomethanes, three hydrides and three carbonyls), ωB97M-V is off by a mean of 0.25 eV (2.1%), which passes the limit of 3% that was set beforehand, as do its trends."], "members": [{"member": "e⁻ + SiFI → SiI⁺ + F + 2 e⁻", "ωB97M-V": 13.3, "PBE0-D3(BJ)": 13.26, "r²SCAN-D4": 13.4, "B2GP-PLYP-D3(BJ)": 13.23, "CCSD(T)": 13.3}, {"member": "e⁻ + SiF2I → SiFI⁺ + F + 2 e⁻", "ωB97M-V": 13.98, "PBE0-D3(BJ)": 13.98, "r²SCAN-D4": 14.11, "B2GP-PLYP-D3(BJ)": 14.01, "CCSD(T)": 14.09}, {"member": "e⁻ + SiF3I → SiF2I⁺ + F + 2 e⁻", "ωB97M-V": 14.79, "PBE0-D3(BJ)": 14.68, "r²SCAN-D4": 14.81, "B2GP-PLYP-D3(BJ)": 14.75, "CCSD(T)": 14.87}], "agreement": {"margin": 0.05, "all methods": {"on_each_member's_sign": {"agree": 3, "disagree": 0}, "on_each_pair's_order": {"agree": 3, "disagree": 0}}, "PBE0-D3(BJ) against ωB97M-V": {"on_each_member's_sign": {"agree": 3, "disagree": 0}, "on_each_pair's_order": {"agree": 3, "disagree": 0}, "mean_difference": -0.05, "mean_absolute_difference_as_percent_of_the_mean_size": 0.4, "mean_absolute_difference_in_changes_between_members_as_percent_of_their_mean_size": 7.4}, "r²SCAN-D4 against ωB97M-V": {"on_each_member's_sign": {"agree": 3, "disagree": 0}, "on_each_pair's_order": {"agree": 3, "disagree": 0}, "mean_difference": 0.0833, "mean_absolute_difference_as_percent_of_the_mean_size": 0.6, "mean_absolute_difference_in_changes_between_members_as_percent_of_their_mean_size": 7.4}, "B2GP-PLYP-D3(BJ) against ωB97M-V": {"on_each_member's_sign": {"agree": 3, "disagree": 0}, "on_each_pair's_order": {"agree": 3, "disagree": 0}, "mean_difference": -0.0267, "mean_absolute_difference_as_percent_of_the_mean_size": 0.3, "mean_absolute_difference_in_changes_between_members_as_percent_of_their_mean_size": 6.7}, "CCSD(T) against ωB97M-V": {"on_each_member's_sign": {"agree": 3, "disagree": 0}, "on_each_pair's_order": {"agree": 3, "disagree": 0}, "mean_difference": 0.0633, "mean_absolute_difference_as_percent_of_the_mean_size": 0.5, "mean_absolute_difference_in_changes_between_members_as_percent_of_their_mean_size": 7.4}}}, {"quantity": "the threshold at 0 K of dissociative attachment, with the electron on what remains, in eV", "methods_and_checks": ["A threshold is the least energy that an electron has to bring for the parts at rest, with no barrier or resonance calculated, and a negative one means that the step gives out energy. Single points in PySCF, in a triple-zeta basis with diffuse functions (quadruple zeta for CCSD(T)), on ωB97X-D3(BJ) structures, with a shared spin–orbit shift and, unless the value is vertical, zero-point energy. A member may never have been made. Each ion has the lowest form that any start reached. Other isomers weren't searched for, and may lie lower. Thresholds of attachment aren't checked against measurements."], "members": [{"member": "e⁻ + SiFI → SiI⁻ + F", "ωB97M-V": 4.8, "PBE0-D3(BJ)": 4.36, "r²SCAN-D4": 4.42, "B2GP-PLYP-D3(BJ)": 4.63, "CCSD(T)": 4.6}, {"member": "e⁻ + SiF2I → SiFI⁻ + F", "ωB97M-V": 3.43, "PBE0-D3(BJ)": 3.38, "r²SCAN-D4": 3.58, "B2GP-PLYP-D3(BJ)": 3.54, "CCSD(T)": 3.51}, {"member": "e⁻ + SiF3I → SiF2I⁻ + F", "ωB97M-V": 3.73, "PBE0-D3(BJ)": 3.69, "r²SCAN-D4": 3.89, "B2GP-PLYP-D3(BJ)": 3.86, "CCSD(T)": 3.92}], "agreement": {"margin": 0.05, "all methods": {"on_each_member's_sign": {"agree": 3, "disagree": 0}, "on_each_pair's_order": {"agree": 3, "disagree": 0}}, "PBE0-D3(BJ) against ωB97M-V": {"on_each_member's_sign": {"agree": 3, "disagree": 0}, "on_each_pair's_order": {"agree": 3, "disagree": 0}, "mean_difference": -0.177, "mean_absolute_difference_as_percent_of_the_mean_size": 4.4, "mean_absolute_difference_in_changes_between_members_as_percent_of_their_mean_size": 29.2}, "r²SCAN-D4 against ωB97M-V": {"on_each_member's_sign": {"agree": 3, "disagree": 0}, "on_each_pair's_order": {"agree": 3, "disagree": 0}, "mean_difference": -0.0233, "mean_absolute_difference_as_percent_of_the_mean_size": 5.8, "mean_absolute_difference_in_changes_between_members_as_percent_of_their_mean_size": 39.4}, "B2GP-PLYP-D3(BJ) against ωB97M-V": {"on_each_member's_sign": {"agree": 3, "disagree": 0}, "on_each_pair's_order": {"agree": 3, "disagree": 0}, "mean_difference": 0.0233, "mean_absolute_difference_as_percent_of_the_mean_size": 3.4, "mean_absolute_difference_in_changes_between_members_as_percent_of_their_mean_size": 21.9}, "CCSD(T) against ωB97M-V": {"on_each_member's_sign": {"agree": 3, "disagree": 0}, "on_each_pair's_order": {"agree": 3, "disagree": 0}, "mean_difference": 0.0233, "mean_absolute_difference_as_percent_of_the_mean_size": 3.9, "mean_absolute_difference_in_changes_between_members_as_percent_of_their_mean_size": 28.5}}}]}